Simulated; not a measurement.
{"formula": "ScZrZn4", "space_group": "F-43m", "property": "a calculation that gave no result", "of": {"calculation": "magnetocrystalline anisotropy", "settings": {"functional": "r2SCAN", "self-consistent": false}}, "method": {"name": "magnetocrystalline anisotropy, for the crystal as relaxed in r²SCAN", "program": "dft"}, "notes": ["The remaining notes are on the crystal's structure and ground state.", "r²SCAN can give a metal moments that are too large, or that the real one lacks, and can choose the wrong order."], "structure": {"cell": {"a": 7.358}, "sites": [["Sc", "4a", 0, 0, 0], ["Zr", "4c", 0.25, 0.25, 0.25], ["Zn", "16e", 0.6248, 0.6248, 0.6248]], "relaxed_in": "r²SCAN", "starting_structure": "a calculated one from the Alexandria database"}, "ground_state": {"method": "r²SCAN", "program": "dft", "energy_above_hull_meV_per_atom": 39, "magnetic_order": "ferromagnetic"}, "notes_on_the_results": {"notes": ["No orbital moments are given, since the spins' response to spin–orbit coupling could not be solved. By its cubic symmetry the crystal has no anisotropy of second order.", "The remaining notes are on the crystal's structure and ground state.", "Another structure of this formula, one from Alexandria in space group Immm, lies 22 meV per atom below the crystal."]}, "run_times": {"this_calculation": ["r²SCAN single point with force-theorem magnetic anisotropy, stopped by an error (6 atoms, 7×7×7 k-mesh, spin-polarised): 14 s on 16 vCPUs (Intel Xeon)."]}}